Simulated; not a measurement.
{"formula": "SrCu(TeO3)2", "space_group": "C2/c", "property": "band gap", "method": {"name": "HSE06, without phonons or spin–orbit coupling, but for the values that name the coupling", "program": "dft", "known_error": "In our tests on nine magnetic oxides of copper, HSE06's gap was always wider than the measured one, by 1.4 eV on average."}, "notes": ["Whether the gap is direct is judged in the zone of the magnetic cell, which is twice as large as the crystal's primitive cell and folds its bands.", "Excitations within a partly filled d shell can absorb light far below this gap.", "That is with the moments along c, and is only an estimate, since a magnet's band edges may be other states in the two methods.", "The remaining notes are on the crystal's structure and ground state.", "r²SCAN binds monovalent Cu in oxides too weakly against divalent Cu and the metal, by about 0.1 eV for each Cu atom in our test against measurement. So it makes Cu₂O unstable against CuO and Cu, though the real one is stable.", "r²SCAN can choose the wrong magnetic order, or give one to a crystal that really has none."], "caution": "The crystal's structure or ground state is in some doubt; see the notes after the results.", "values": {"band_gap_eV": 3.79, "gap_type": "direct", "least_direct_gap_eV": 3.79, "band_gap_with_spin_orbit_eV": 3.78, "sizes_of_the_largest_moments_within_atomic_spheres_μB": {"Cu": 0.72}}, "structure": {"cell": {"a": 8.232, "b": 5.334, "c": 15.075, "beta": 89.92}, "sites": [["Sr", "4e", 0, 0.0612, 0.25], ["Cu", "4a", 0, 0, 0], ["Te", "8f", 0.1548, 0.5017, 0.089], ["O", "8f", 0.0473, 0.1896, 0.6057], ["O", "8f", 0.0317, 0.2918, 0.4229], ["O", "8f", 0.1995, 0.4281, 0.2054]], "relaxed_in": "r²SCAN", "starting_structure": "a calculated one from the Open Quantum Materials Database"}, "ground_state": {"method": "r²SCAN", "program": "dft", "energy_above_hull_meV_per_atom": 51, "band_gap_eV": 1.78, "band_gap_with_spin_orbit_eV": 1.78, "magnetic_order": "antiferromagnetic"}, "notes_on_the_results": {"notes": ["The gap with spin–orbit coupling is HSE06's, less the 0.01 eV that the coupling takes from the gap in r²SCAN on this structure.", "The remaining notes are on the crystal's structure and ground state.", "The crystal lies 51 meV per atom above another structure of this formula, in space group P4_132."]}, "run_times": {"this_property": ["HSE06 single point with band energies (40 atoms, 18 k-points, bands at 8 k-points, spin-polarised): 1.9 min on 32 vCPUs (AMD EPYC)."]}}